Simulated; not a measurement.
{"formula": "Fe3Al2Si4", "space_group": "Cmcm", "property": "vacancy", "of": {"defect": "Al vacancy", "charge": 0}, "method": {"name": "r²SCAN supercell, relaxed in a fixed cell", "program": "dft", "known_error": "In 25 pure metals the vacancy's energy was 0.3 eV from the measured one on average and up to 1.1 eV off; no alloy or metallic compound was checked, and of magnetic compounds only two oxides, whose O vacancies were 0.3 and 0.9 eV too high."}, "notes": ["It is in a supercell of 90 atoms that repeats every 10.0 Å.", "In the compound the chemical potential of Al is at most its element's, and wherever it is lower, the vacancy costs less by as much.", "The remaining notes are on the crystal's structure and ground state.", "r²SCAN puts the magnetic metals Cr, Fe and Co too low in energy beside many of their compounds, so one that has been made can seem unstable, most of all where that element is among its competing phases."], "values": {"formation_energy_with_its_atom_put_in_its_element_eV": 1.21, "the_same_with_no_atom_moved_eV": 2.38, "element_as": "fcc Al (space group Fm-3m)", "change_of_net_moment_muB": 0.0}, "structure": {"cell": {"a": 3.626, "b": 12.121, "c": 9.977}, "sites": [["Fe", "4c", 0, 0.1471, 0.25], ["Fe", "8f", 0, 0.35, 0.1258], ["Al", "8f", 0, 0.4425, 0.6097], ["Si", "4c", 0, 0.7585, 0.25], ["Si", "4c", 0, 0.9539, 0.25], ["Si", "8f", 0, 0.1809, 0.0134]], "relaxed_in": "r²SCAN", "starting_structure": "a measured one from the Crystallography Open Database"}, "ground_state": {"method": "r²SCAN", "program": "dft", "energy_above_hull_meV_per_atom": 26, "magnetic_order": "none"}, "notes_on_the_results": {"notes": ["Relaxing moves the nearest atoms: 4 Fe by 0.08 Å outwards on average; 5 Si by 0.09 to 0.25 Å inwards; 2 Al by 0.10 to 0.44 Å inwards. The distances that shorten by 0.4 Å or more, to under 3.6 Å, are 2 Al–Si from 3.63 to 3.18 Å and 2 Al–Si from 4.02 to 3.41 Å.", "A learned potential (PET-OMat) gave DFT its first guess, and found no other low minimum by pushing the atoms around this vacancy. From the undistorted crystal, DFT reached the same energy."]}, "run_times": {"this_property": ["The learned potential PET-OMat, relaxations of a supercell with a vacancy (89 atoms, 1 defect position): 29 s on 16 vCPUs (Intel Xeon).", "r²SCAN relaxation in a fixed cell, 3 runs (16 k-points): from 55 s (89 atoms, 5 steps) to 78 s (89 atoms, 6 steps) on 16 vCPUs (AMD EPYC), summing to 3.3 min.", "r²SCAN single point, 7 runs: from 45 s (89 atoms, 16 k-points) to 9.9 min (89 atoms, 16 k-points, spin-polarised) on 16 vCPUs (AMD EPYC), summing to 34 min.", "r²SCAN single point (18 atoms, 80 k-points): 14 s on 4 vCPUs (AMD EPYC).", "Together these used 10 vCPU-hours.", "Its runs, timed or not, include those on the perfect crystal, but not any shared ones behind its element's energy."]}}